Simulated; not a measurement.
{"formula": "LaScPt2Si2", "space_group": "P-3m1", "property": "surface energy and work function", "of": {"face": "(1 0 -1 0)", "terminations": ["LaSc, with PtSi at 1.24 Å beneath it as cut", "PtSi, with PtSi at 1.24 Å beneath it as cut"]}, "method": {"name": "r²SCAN on a slab", "program": "dft", "known_error": "In our r²SCAN tests, work functions were 0.2 eV too low on average and up to 0.7 (37 faces of 16 crystals), and five elements' mean surface energies within 21% of measurement; compounds' are untested."}, "notes": ["The surface stress is rough: in our test on one face of a metal, it went from 0.8 to 1.9 N/m with the mesh and the thickness.", "The slab's two sides differ, so its energy and stress are their means, and any pair of numbers is in the order of the terminations.", "The slab is bare and stoichiometric. A learned potential (PET-OMat) chose its cut and starting positions, from which r²SCAN relaxed it, with its middle held. A reconstruction may have been missed, and no other thickness was tried.", "The values leave out spin–orbit coupling."], "caution": "Some of these results are doubtful; see the notes after them.", "values": {"mean_surface_energy_J_per_m2": 1.82, "work_function_eV": [2.59, 4.75], "mean_tensile_surface_stress_averaged_over_directions_N_per_m": 0.4, "outer_atoms_move_out_from_slab_middle_A": [{"La": -0.34, "Sc": -0.18}, {"Pt": -0.23, "Si": -0.17}]}, "structure": {"cell": {"a": 4.298, "c": 7.219}, "sites": [["La", "1a", 0, 0, 0], ["Sc", "1b", 0, 0, 0.5], ["Pt", "2d", "1/3", "2/3", 0.3085], ["Si", "2d", "1/3", "2/3", 0.6999]], "relaxed_in": "r²SCAN", "starting_structure": "a calculated one from the Alexandria database", "slab": {"atoms": 24, "thickness_A": 14.9, "surface_cell": {"a": 4.3, "b": 7.22, "gamma": 90.0}}}, "ground_state": {"method": "r²SCAN", "program": "dft", "energy_above_hull_meV_per_atom": 9, "magnetic_order": "none"}, "notes_on_the_results": {"notes": ["Those differ slightly, which adds to the error of any difference between the runs, and can by itself fail a check.", "The cut breaks 9.7 La–Pt (3.33 Å), 9.7 La–Si (3.29 Å), 9.7 Sc–Pt (2.84 Å), 9.7 Sc–Si (2.87 Å) and 6.4 Pt–Si (2.48 Å) bonds per nm², for the two new faces together.", "Another cut of this face gives 1.85 J/m², as the mean of its two sides.", "Another cut of this face gives 1.89 J/m²."]}, "run_times": {"this_property": ["The learned potential PET-OMat, first guess at the structure, which DFT may not use (6 atoms): 9 s on 4 vCPUs (AMD EPYC).", "The learned potential PET-OMat, screening and relaxations of candidate slabs, 3 runs (at most 112 atoms): from 30 s (1 face) to 3.5 min (12 faces) on 16 vCPUs, summing to 4.9 min.", "r²SCAN relaxation in a fixed cell, 6 runs (cell with vacuum): from 17 s (12 atoms, 81 k-points, 4 steps) to 2.6 min (48 atoms, 27 k-points, 8 steps) on 16 vCPUs (AMD EPYC), summing to 6.1 min.", "r²SCAN single point, 7 runs: from 25 s (12 atoms, 936 k-points) to 1.9 min (24 atoms, 104 k-points, cell with vacuum) on 16 vCPUs, summing to 6.9 min.", "r²SCAN single point, 4 runs: from 28 s (6 atoms, 1,521 k-points) to 2.0 min (6 atoms, 1,872 k-points) on 4 vCPUs (Intel Xeon), summing to 4.5 min.", "r²SCAN single point (24 atoms, 104 k-points, cell with vacuum): 45 s on 16 vCPUs (AMD EPYC).", "Together these used 5.3 vCPU-hours.", "These runs were for 6 cuts of its faces together."]}}